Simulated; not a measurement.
{"formula": "VZn5", "space_group": "Cmmm", "property": "orbital make-up of the electronic states", "method": {"name": "r²SCAN, with Löwdin's projections of the states", "program": "our DFT code", "known_error": "In our tests on 61 crystals, our DFT code and VASP agreed within 0.05 eV on a centre and 1 point on a share nine times in ten, but another choice of orbitals often changes a share by 10 to 60% of itself, and typically moves a centre by 0.1 eV, or by 0.3 for an early metal's d and 0.7 for a metal's p."}, "notes": ["Our DFT code projects the states on free atoms' orbitals, made orthogonal by Löwdin's method, and our own script averages over energy, so counts and shares are approximate.", "A shell's centre is the mean energy of the middle 80% of its filled states, over all its element's atoms, and its marks are the means around their 10% and 90% points. Its count includes its share of the bonds, so a formally empty shell has one too.", "In our tests against measurement (in arXiv:1505.05245 and arXiv:2007.11150), r²SCAN put the d states of Zn and Cd 1.6 to 3.2 eV too high.", "Energies are from the Fermi level, and states are counted down to −17 eV. A shell may have gaps between its marks, so its centre is a mean and needn't be a level. Weight in a distant band can pull a mark far out, and the centre too.", "Densities of states are of both spins, and are converged to about 5%, except beside narrow peaks and in dips. Those at the Fermi level are averaged over about 0.1 eV, so beside a steep edge they take in its tail.", "The remaining notes are on the crystal's structure and ground state.", "r²SCAN can give a metal moments that are too large, or that the real one lacks, and can choose the wrong order."], "caution": "Some of these results are doubtful; see the notes after them.", "structure": {"cell": {"a": 3.866, "b": 11.047, "c": 3.946}, "sites": [["V", "2a", 0, 0, 0], ["Zn", "2c", 0.5, 0, 0.5], ["Zn", "4i", 0, 0.3272, 0], ["Zn", "4j", 0, 0.1648, 0.5]], "relaxed_in": "r²SCAN", "starting_structure": "a calculated one from the Alexandria database"}, "values": {"filled_shells": {"V 3d": {"electrons_per_atom": 4.4, "centre_eV": -1.72, "lower_mark_eV": -4.5, "upper_mark_eV": -0.6}, "Zn 3d": {"electrons_per_atom": 10.0, "centre_eV": -7.91, "lower_mark_eV": -8.6, "upper_mark_eV": -7.3}}, "states_at_the_fermi_level_per_eV_per_atom": 0.31, "mean_states_per_eV_per_atom_in_ranges_from_the_fermi_level": {"−1.5 to 0 eV": 0.41, "−0.3 to 0 eV": 0.23, "0 to 0.3 eV": 0.49, "0 to 1.5 eV": 0.49}, "shares_at_the_fermi_level_percent": {"V 3d": 52, "Zn 3d": 2, "the rest": 46}, "states_at_the_fermi_level_per_eV_per_atom_of_its_element": {"V 3d": 0.96, "Zn 3d": 0.007}}, "ground_state": {"method": "r²SCAN", "program": "our DFT code", "energy_above_hull_meV_per_atom": 24, "magnetic_order": "antiferromagnetic"}, "notes_on_the_results": {"notes": ["Within 1.5 eV of the Fermi level the density of states, per eV and atom and averaged over about 0.1 eV, is highest (0.75) at −1.35 eV. It stays above half of that from −2.18 to −1.02 eV, which reaches beyond those 1.5 eV. Within 1.5 eV of the Fermi level it is lowest (0.21) at −0.25 eV.", "The rest of the states lies in shells that aren't named, such as most elements' outer s, or in no orbital, as between the atoms. At the Fermi level it is so large that the named shells are a poor description. Most metals' empty p shells aren't projected on, so their neighbours' counts and shares take in part of that weight."]}, "run_times": {"this_property": ["Our DFT code, r²SCAN single point with density of states (12 atoms, 10×10×10 k-mesh, 18×18×18 k-mesh for the density of states, spin-polarised): 84 s on 16 vCPUs (AMD EPYC)."]}}